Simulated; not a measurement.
{"formula": "Cs2RbBi", "space_group": "P6_3/mmc", "property": "effective masses", "method": {"name": "r²SCAN+rVV10 without spin–orbit coupling or phonons, as the bare bands' conductivity masses, averaged over each edge's carriers at 300 K", "program": "The DFT code and BoltzTraP2 26.3.1", "known_error": "In our tests on two lead chalcogenides, of whose gaps spin–orbit coupling takes much, masses without it were about four times the measured ones or more."}, "notes": ["A carrier's mass is the harmonic mean over directions.", "The distance to the next band is the least at one k-point, among the states within 0.1 eV of the edge.", "The remaining notes are on the crystal's structure and ground state.", "Without spin–orbit coupling, the gap in r²SCAN+rVV10 of a compound of Pb, Bi or Po can be far wider than the real one, as it is in PbTe and Bi₂Te₃.", "With spin–orbit coupling a gap in r²SCAN+rVV10 is usually too narrow, so it needn't be nearer the real one than the gap without."], "caution": "Some of these results are doubtful; see the notes after them.", "structure": {"cell": {"a": 6.466, "c": 11.914}, "sites": [["Cs", "4f", "1/3", "2/3", 0.5841], ["Rb", "2b", 0, 0, 0.25], ["Bi", "2c", "1/3", "2/3", 0.25]], "relaxed_in": "r²SCAN+rVV10", "starting_structure": "a calculated one, made by putting other elements into a structure from the Materials Project or the Crystallography Open Database and relaxing it with the learned potential PET-OMat"}, "values": {"electron_mass_mₑ": 0.17, "electron_masses_by_direction_mₑ": {"in the ab plane": 0.18, "along c": 0.14}, "electron_density_of_states_mass_mₑ": 0.16, "effective_density_of_conduction_states_at_300_K_per_cm3": 1.5e+18, "conduction_bottom_at": "Γ", "distance_to_the_next_conduction_band_eV": 1.73, "hole_mass_mₑ": 1.6, "hole_masses_by_direction_mₑ": {"in the ab plane": 1.5, "along c": 1.9}, "hole_density_of_states_mass_mₑ": 3.2, "effective_density_of_valence_states_at_300_K_per_cm3": 1.5e+20, "valence_top_at": "M", "distance_to_the_next_valence_band_eV": 0.06}, "ground_state": {"method": "r²SCAN+rVV10", "program": "dft", "energy_above_hull_meV_per_atom": 15, "magnetic_order": "none"}, "notes_on_the_results": {"notes": ["Spin–orbit coupling, which is left out, takes much of HSE06's gap, so the real masses may be far from these, and even several times lighter.", "Spin–orbit coupling may invert these bands, which would make these masses false.", "The remaining notes are on the crystal's structure and ground state.", "Spin–orbit coupling takes the ground state's density of states at the Fermi level from 0.00 to 0.95 per eV per atom."]}, "run_times": {"this_property": ["r²SCAN+rVV10 single point with band energies, 2 runs (8 atoms, 75 k-points): 16 s (bands at 20 k-points) and 25 s (bands at 24 k-points) on 4 vCPUs (Intel Xeon).", "r²SCAN+rVV10 single point with band energies, 4 runs (8 atoms, 75 k-points): from 9 s to 26 s (both of those: bands at 320 k-points) on 16 vCPUs, summing to 64 s.", "BoltzTraP2, band interpolation and Boltzmann transport (8 atoms, 5 bands, 244 irreducible k-points): 10 s on 4 vCPUs (Intel Xeon).", "Together these used 20 vCPU-minutes."]}}